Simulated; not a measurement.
{"formula": "Sr2Ge3O8", "space_group": "C2/m", "property": "elastic stiffness", "method": {"name": "r²SCAN, from the stresses under small strains with the atoms relaxed, at 0 K", "program": "dft", "known_error": "In our tests of r²SCAN on semiconductors and insulators without moments, the bulk modulus was typically 6% from the measured one (167 crystals), and the shear modulus 4%, mostly too high (57)."}, "notes": ["The remaining notes are on the crystal's structure and ground state.", "The gap in r²SCAN is typically 20 to 30% too narrow, by our tests."], "caution": "Some of these results are doubtful; see the notes after them.", "structure": {"cell": {"a": 11.768, "b": 5.973, "c": 4.969, "beta": 109.83}, "sites": [["Sr", "4i", 0.2778, 0, 0.8312], ["Ge", "2a", 0, 0, 0], ["Ge", "4h", 0, 0.2639, 0.5], ["O", "4i", 0.0936, 0, 0.3969], ["O", "4i", 0.3983, 0, 0.5256], ["O", "8j", 0.0904, 0.218, 0.8828]], "relaxed_in": "r²SCAN", "starting_structure": "a calculated one from the Alexandria database"}, "values": {"bulk_modulus_GPa": null, "shear_modulus_GPa": null, "young_modulus_GPa": null, "poisson_ratio": null, "elastically_stable": null, "elastic_constants_GPa": null, "density_g_per_cm3": 5.27}, "ground_state": {"method": "r²SCAN", "program": "dft", "energy_above_hull_meV_per_atom": 51, "magnetic_order": "none"}, "notes_on_the_results": {"notes": ["A strain of about 1% moves atoms by up to 0.36 Å, and that cell ends about 3 meV per atom below the relaxed crystal. So the crystal is unstable, or only a small barrier keeps it from a lower structure, and there are no reliable elastic constants. Atoms of the site O1, counting that element's sites in the structure's order, move furthest, one of them roughly along [02−1], under the strain ε₂ = +1%, ε₄ = −1.5% (x along a and y in the plane of a and b).", "A linear fit to the stresses all the same gives, in GPa, C₁₁ = 207, C₁₂ = 70.2, C₁₃ = 98.2, C₂₂ = −97.9, C₂₃ = 114, C₃₃ = 243, C₄₄ = 0.7, C₅₅ = 50.8, C₆₆ = −32.6, C₁₅ = 2.3, C₂₅ = 137, C₃₅ = −12.9, C₄₆ = −64.6 (atoms relaxed under strains of about 1%, x along a and y in the plane of a and b). By those the crystal would be mechanically unstable. These numbers may be far off, and don't count as results.", "That fit includes the lower structure's stress, so its numbers aren't this crystal's."]}, "run_times": {"this_property": ["r²SCAN relaxation in a fixed cell for the elastic constants, 8 runs (13 atoms, 120 k-points): from 10 s (5 steps) to 39 s (13 steps) on 16 vCPUs (AMD EPYC), summing to 2.5 min."]}}